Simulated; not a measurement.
{"formula": "Hf2AsN", "space_group": "R3m", "property": "Bader charges", "method": {"name": "r²SCAN, with Bader's analysis of the density", "program": "our DFT code", "known_error": "In our tests on over 100 crystals, our DFT code's and VASP's mean charges of an element differed by 0.01 e in the median, and by about 0.3 e at most, in perchlorates, where our DFT code's match a calculation with all the electrons."}, "notes": ["Sites are numbered by element in the order of the structure's list, and are given only where an element's atoms differ by 0.05 e or more.", "A Bader charge is not an oxidation state: in a salt it's usually smaller, and in an alloy it also counts how the atoms share the space.", "Our own script averages the atoms' charges, and gives any maximum of the density on a bond between two like atoms of a non-metal or metalloid to those atoms.", "Electrons between the atoms, as in an electride, count as an atom's unless the density has a maximum there.", "The values leave out spin–orbit coupling."], "values": {"mean_charges_e": {"Hf": 1.72, "As": -1.47, "N": -1.98}, "charges_of_unlike_sites_e": {"Hf1": 1.88, "Hf2": 1.57}, "mean_basin_volumes_Å3": {"Hf": 13.1, "As": 22.1, "N": 12.7}}, "structure": {"cell": {"a": 3.401, "c": 18.299}, "sites": [["Hf", "3a", 0, 0, 0], ["Hf", "3a", 0, 0, 0.2016], ["As", "3a", 0, 0, 0.435], ["N", "3a", 0, 0, 0.6077]], "relaxed_in": "r²SCAN", "starting_structure": "a calculated one from the Alexandria database"}, "ground_state": {"method": "r²SCAN", "program": "our DFT code", "energy_above_hull_meV_per_atom": 114, "magnetic_order": "none"}, "run_times": {"this_property": ["Our DFT code, r²SCAN single point with Bader charges (4 atoms, 4,000 k-points): 32 s on 4 vCPUs (AMD EPYC)."]}}